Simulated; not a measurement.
{"formula": "Sc8Ru2In", "space_group": "Imm2", "property": "orbital make-up of the electronic states", "method": {"name": "r²SCAN, with Löwdin's projections of the states", "program": "our DFT code", "known_error": "In our tests on 61 crystals, our DFT code and VASP agreed within 0.05 eV on a centre and 1 point on a share nine times in ten, but another choice of orbitals often changes a share by 10 to 60% of itself, and typically moves a centre by 0.1 eV, or by 0.3 for an early metal's d and 0.7 for a metal's p."}, "notes": ["Our DFT code projects the states on free atoms' orbitals, made orthogonal by Löwdin's method, and our own script averages over energy, so counts and shares are approximate.", "A shell's centre is the mean energy of the middle 80% of its filled states, over all its element's atoms, and its marks are the means around their 10% and 90% points. Its count includes its share of the bonds, so a formally empty shell has one too.", "Energies are from the Fermi level, and states are counted down to −12 eV, or −17 for Sc 3d, In 5s and In 5p. A shell may have gaps between its marks, so its centre is a mean and needn't be a level. Weight in a distant band can pull a mark far out, and the centre too.", "Densities of states are of both spins, and are converged to about 5%, except beside narrow peaks and in dips. Those at the Fermi level are averaged over about 0.1 eV, so beside a steep edge they take in its tail.", "The rest of the states lies in shells that aren't named, such as most elements' outer s, or in no orbital, as between the atoms. Most metals' empty p shells aren't projected on, so their neighbours' counts and shares take in part of that weight.", "The d shell of Sc is wide enough to take in part of the neighbours' states, so its weight in the filled states and at the Fermi level can be too high.", "These states are calculated without spin–orbit coupling, which would split In 5p."], "structure": {"cell": {"a": 4.934, "b": 14.73, "c": 6.462}, "sites": [["Sc", "2a", 0, 0, 0], ["Sc", "2b", 0, 0.5, 0.239], ["Sc", "4d", 0, 0.172, 0.651], ["Sc", "4d", 0, 0.2088, 0.1146], ["Sc", "4d", 0, 0.3867, 0.7888], ["Ru", "4d", 0, 0.3297, 0.4158], ["In", "2a", 0, 0, 0.4406]], "relaxed_in": "r²SCAN", "starting_structure": "a calculated one from the Alexandria database"}, "values": {"filled_shells": {"Sc 3d": {"electrons_per_atom": 1.8, "centre_eV": -1.45, "lower_mark_eV": -2.9, "upper_mark_eV": -0.2}, "Ru 4d": {"electrons_per_atom": 7.5, "centre_eV": -2.12, "lower_mark_eV": -2.7, "upper_mark_eV": -1.4}, "In 5s": {"electrons_per_atom": 1.3, "centre_eV": -6.22, "lower_mark_eV": -6.9, "upper_mark_eV": -3.5}, "In 5p": {"electrons_per_atom": 3.0, "centre_eV": -2.13, "lower_mark_eV": -3.8, "upper_mark_eV": -0.8}}, "states_at_the_fermi_level_per_eV_per_atom": 0.71, "mean_states_per_eV_per_atom_in_ranges_from_the_fermi_level": {"−1.5 to 0 eV": 0.71, "−0.3 to 0 eV": 0.8, "0 to 0.3 eV": 0.51, "0 to 1.5 eV": 1.16}, "shares_at_the_fermi_level_percent": {"Sc 3d": 71, "Ru 4d": 6, "In 5p": 2, "the rest": 21}, "states_at_the_fermi_level_per_eV_per_atom_of_its_element": {"Sc 3d": 0.7, "Ru 4d": 0.24, "In 5s": 0.015, "In 5p": 0.18}}, "ground_state": {"method": "r²SCAN", "program": "our DFT code", "energy_above_hull_meV_per_atom": 49, "magnetic_order": "none"}, "notes_on_the_results": {"notes": ["Within 1.5 eV of the Fermi level the density of states, per eV and atom and averaged over about 0.1 eV, is highest (1.82) at +1.25 eV. Within 1.5 eV of the Fermi level it is lowest (0.38) at −1.35 eV."]}, "run_times": {"this_property": ["Our DFT code, r²SCAN single point with density of states (11 atoms, 8×8×8 k-mesh, 14×14×14 k-mesh for the density of states): 1.8 min on 16 vCPUs (AMD EPYC)."]}}